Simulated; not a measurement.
{"formula": "LaCoC2", "space_group": "Cc", "property": "surface energy and work function", "of": {"face": "(1 1 0)", "terminations": ["La, with Co at 1.12 Å beneath it as cut", "La, with C at 0.30 Å beneath it as cut"]}, "method": {"name": "r²SCAN on a slab", "program": "dft", "known_error": "In our r²SCAN tests, work functions were 0.2 eV too low on average and up to 0.7 (37 faces of 16 crystals), and five elements' mean surface energies within 21% of measurement; compounds' are untested."}, "notes": ["The slab has no spin, so any moment that Co would take up at the face is left out.", "The surface stress is rough: in our test on one face of a metal, it went from 0.8 to 1.9 N/m with the mesh and the thickness.", "The cut breaks 28.3 La–C (2.76 to 2.82 Å), 17.7 La–Co (3.05 to 3.08 Å), 7.1 La–La (3.79 Å) and 3.5 Co–C (2.02 Å) bonds per nm², for the two new faces together.", "The slab's two sides differ, so its energy and stress are their means, and any pair of numbers is in the order of the terminations.", "The slab is bare and stoichiometric. A learned potential (PET-OMat) chose its cut and starting positions, from which r²SCAN relaxed it, with its middle held. A reconstruction may have been missed, and no other thickness was tried."], "caution": "The crystal's structure or ground state is in some doubt; see the notes after the results.", "structure": {"cell": {"a": 5.464, "b": 5.465, "c": 7.403, "beta": 102.31}, "sites": [["La", "4a", 0, 0.075, 0], ["Co", "4a", 0.0582, 0.4271, 0.6934], ["C", "4a", 0.332, 0.1773, 0.7717], ["C", "4a", 0.4836, 0.0765, 0.9238]], "relaxed_in": "r²SCAN", "starting_structure": "a calculated one from the Materials Project", "slab": {"atoms": 24, "thickness_A": 11.5, "surface_cell": {"a": 3.86, "b": 7.4, "gamma": 98.7}}}, "values": {"mean_surface_energy_J_per_m2": 1.73, "work_function_eV": [1.96, 2.16], "mean_tensile_surface_stress_averaged_over_directions_N_per_m": 1.5, "outer_atoms_move_out_from_slab_middle_A": [{"La": -0.25}, {"La": -0.2}]}, "ground_state": {"method": "r²SCAN", "program": "dft", "energy_above_hull_meV_per_atom": 0, "magnetic_order": "none"}, "notes_on_the_results": {"notes": ["Another cut of this face gives 1.74 J/m², as the mean of its two sides.", "The remaining notes are on the crystal's structure and ground state.", "The ground state's bands, in r²SCAN, touch or overlap only slightly, and that functional can close a real gap."]}, "run_times": {"this_property": ["The learned potential PET-OMat, first guess at the structure, which DFT may not use (8 atoms): 7 s on 4 vCPUs (AMD EPYC).", "The learned potential PET-OMat, screening and relaxations of candidate slabs, 4 runs (at most 112 atoms): from 47 s (1 face) to 3.6 min (13 faces) on 16 vCPUs, summing to 6.4 min.", "r²SCAN relaxation in a fixed cell, 5 runs (cell with vacuum): from 80 s (16 atoms, 100 k-points, 9 steps) to 3.7 min (48 atoms, 25 k-points, 6 steps) on 16 vCPUs (AMD EPYC), summing to 11 min.", "r²SCAN single point, 10 runs: from 26 s (8 atoms, 1,764 k-points) to 2.9 min (48 atoms, 56 k-points, cell with vacuum) on 16 vCPUs (AMD EPYC), summing to 13 min.", "r²SCAN single point with band energies (32 atoms, 80 k-points, bands at 29 k-points, cell with vacuum): 2.2 min on 16 vCPUs (AMD EPYC).", "Together these used 8.8 vCPU-hours.", "These runs were for 5 cuts of its faces together."]}}